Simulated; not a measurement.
{"formula": "K2U3TaO12", "space_group": "C2/m", "property": "refractive index and optical absorption", "method": {"name": "r²SCAN+U by independent particles, moved to HSE06's gap, without excitons, local fields, phonons or spin–orbit coupling", "program": "dft", "known_error": "We have no test on magnets, and in our tests on 54 other crystals with direct gaps over 1.2 eV, it missed the refractive index measured below the gap by 3% on average."}, "notes": ["In a magnet one shift for all transitions is crude, and those within an ion's own shell, which colour many such crystals, are missing. With uranium, spin–orbit coupling could lower the edge by anything from almost nothing to about 1.2 eV, and no value from this spectrum is corrected for that. If p, d or f levels of uranium form a band edge, spin–orbit coupling mixes them, which can brighten a weak or forbidden transition, though not one that parity forbids, and can shrink the spread between polarisations. r²SCAN+U misplaces the f levels of uranium, so the transitions from or to them are unreliable.", "Spin–orbit coupling, which is left out, splits a partly filled f shell, and may change the gap and this spectrum markedly.", "The onsets share the error of HSE06's gap. We have no test on such magnets, and in our tests on four magnetic dioxides of actinides HSE06 missed the measured gap by 0.3 eV on average.", "The remaining notes are on the crystal's structure and ground state.", "The ground state's moments on uranium are the spins alone, without the orbital moments that spin–orbit coupling brings. The real moments on uranium, and their order, may be quite different, or they may vanish.", "In our tests on UO₂, CeO₂ and CeF₃, the gap in r²SCAN+U was about 1 to 3 eV too narrow (against the measured gaps in Chen and Kaltsoyannis, J. Phys. Chem. C 126, 11426, 2022; Lukens et al., Chemical Science, 2023; and Itoh et al., Journal of Luminescence, 2009).", "With spin–orbit coupling a gap in r²SCAN+U is usually too narrow, so it needn't be nearer the real one than the gap without.", "r²SCAN+U can choose the wrong magnetic order, or give one to a crystal that really has none.", "With a U, an order of the f orbitals can distort a crystal far more than it really does."], "caution": "Some of these results are doubtful; see the notes after them.", "values": {"refractive_index_at_long_wavelengths": 1.93, "electronic_permittivity": 3.74, "refractive_index_at_589_nm": 1.99, "refractive_index_at_589_nm_by_polarisation": {"nearly perpendicular to the bc plane": 1.99, "along b": 2.0, "at 6° from c": 2.0}, "birefringence_at_long_wavelengths": 0.017, "birefringence_at_589_nm": 0.016, "abbe_number": 21, "onset_of_direct_absorption_at_1_per_μm_eV": 4.18, "onset_above_band_gap_eV": 1.27, "onset_of_direct_absorption_at_10_per_μm_eV": 4.44, "direct_absorption_at_589_nm_per_μm": 0, "efficiency_of_an_ideal_solar_cell_0.5_μm_thick_by_direct_absorption_percent": 1.0}, "structure": {"cell": {"a": 13.187, "b": 7.962, "c": 7.661, "beta": 123.57}, "sites": [["K", "4i", 0.3141, 0, 0.9706], ["U", "2a", 0, 0, 0], ["U", "4f", 0.25, 0.25, 0.5], ["Ta", "2c", 0, 0, 0.5], ["O", "4i", 0.0619, 0, 0.8017], ["O", "4i", 0.3139, 0, 0.5713], ["O", "8j", 0.1229, 0.1744, 0.5618], ["O", "8j", 0.1335, 0.1957, 0.1866]], "relaxed_in": "r²SCAN+U (U = 1 eV on uranium)", "starting_structure": "a calculated one from the Alexandria database"}, "ground_state": {"method": "r²SCAN+U", "program": "dft", "energy_above_hull_meV_per_atom": 73, "magnetic_order": "antiferromagnetic", "kind_of_order_is_decided_in_this_method": false}, "notes_on_the_results": {"notes": ["Every transition is moved up by 1.43 eV, which makes the least direct gap 2.91 eV, as in HSE06. That is also its band gap.", "The transition across r²SCAN+U's least direct gap is forbidden or nearly so: its Kane energy 2|p|²/m is under 0.01 eV. The first transition at that point whose mean Kane energy is 1 eV or more lies 1.87 eV higher.", "Direct absorption that is under 1 per μm, but can still matter in a thick piece, begins at the least direct gap of 2.91 eV.", "Some polarisation reaches 1 per μm at 2.91 eV, but from 3.00 to 4.16 eV none does, and only at 4.20 eV do they all. The first polarisation lies at 52° from c and the last at 46° from c, 6° apart. In between, the strongest absorption falls back to 0.00 per μm, at 3.12 eV.", "Up to 10 eV, the mean ε₂, smoothed by 0.1 eV, has a peak of 4.6 at 7.8 eV.", "Sunlight (AM1.5G) offers 2.4 mA/cm² above the band gap of 2.91 eV, of which a film 500 nm thick on a mirror, with no reflection at its front, absorbs 0.4. With only the radiative loss of a perfect absorber with that gap, a film's efficiency would be 1.0%.", "A weaker band lies below the main absorption, and the onset at 1 per μm may be either's.", "The remaining notes are on the crystal's structure and ground state.", "The crystal's relaxation began in space group R-3m with 18 atoms in the primitive cell, and didn't keep that symmetry.", "The magnetic order is undecided, since the lowest states are too close to rank with confidence. The spins lie 7.7 Å or more apart and hardly couple, so they would be paramagnetic at all but the lowest temperatures.", "The ground state's band edges weren't searched for again with spin–orbit coupling, so its gap with that may be too wide."]}, "run_times": {"this_property": ["HSE06 single point with band energies, 2 runs (36 atoms, 15 k-points, bands at 5 k-points, spin-polarised): 12 to 22 min each on 32 vCPUs (Intel Xeon).", "PBEsol+U single point, 2 runs (36 atoms, 4 k-points, spin-polarised): 61 s to 1.7 min each on 4 vCPUs (Intel Xeon).", "PBEsol+U search for the lowest filling of the orbitals (36 atoms, 4 k-points, spin-polarised, light settings): 8.9 min on 4 vCPUs (Intel Xeon).", "r²SCAN+U single point with independent-particle optics, 2 runs (36 atoms, 64 k-points, spin-polarised): 2.0 min (1 k-point for the optics, 131 empty bands) and 80 min (213 empty bands, k·p interpolation between the k-points) on 16 vCPUs (Intel Xeon).", "Together these used 41 vCPU-hours."]}}